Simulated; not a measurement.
{"formula": "Na3BiPu2Se6", "space_group": "C2/m", "property": "magnetic ground state among collinear orders", "method": {"name": "r²SCAN+rVV10", "program": "dft", "known_error": "On compounds of Ce, Yb and the actinides in our tests, it told rightly whether a magnet has a net moment or is an antiferromagnet in 29 of 41, and gave moments to 30 of 43 that have no magnetic order."}, "notes": ["The moments are spins alone, and a site's is that within a sphere whose radius is about 0.4 of its atom's shortest bond.", "A label such as Se1 counts that element's sites, in the structure's order.", "The values with spin–orbit coupling rest on a further run, with no atom moved and the spins started along c. All the others leave it out. A small change in an actinide's spin doesn't show that the coupling matters little.", "A partly filled 5f shell has several states in r²SCAN, and a calculation can end in one that is up to 0.1 eV per atom above the lowest, with another gap and another ranking of the magnetic orders.", "The moments on plutonium are the spins alone, without the orbital moment, which opposes the spin and is usually as large or larger. The real moments on plutonium, and their order, may be quite different, or they may vanish. With five 5f electrons plutonium's real moment is about 1 μB at most, and with six it is zero, so a larger spin here doesn't mean a larger real moment.", "r²SCAN puts the filled 5f levels of plutonium too high and the empty ones too low, so the real gap may be much wider than r²SCAN's.", "With spin–orbit coupling a gap in r²SCAN+rVV10 is usually too narrow, so it needn't be nearer the real one than the gap without."], "caution": "Some of these results are doubtful; see the notes after them.", "structure": {"cell": {"a": 7.309, "b": 12.652, "c": 7.273, "beta": 109.51}, "sites": [["Na", "2a", 0, 0, 0], ["Na", "4g", 0, 0.3365, 0], ["Bi", "2d", 0, 0.5, 0.5], ["Pu", "4h", 0, 0.1671, 0.5], ["Se", "4i", 0.2443, 0, 0.738], ["Se", "8j", 0.2473, 0.3328, 0.7389]], "relaxed_in": "r²SCAN+rVV10", "starting_structure": "a calculated one from the Alexandria database"}, "values": {"magnetic_order": "antiferromagnetic", "kind_of_order_is_decided_in_this_method": true, "net_moment_μB_per_formula_unit": 0.0, "site_moments_μB": {"Pu": [4.83, -4.83], "Se1": [0.05, -0.05], "Se2": [0.05, -0.05, 0.0]}, "with_spin_orbit": {"sizes_of_spin_moments_μB": {"Pu": 4.65}}, "without_it_on_the_same_k_points": {"sizes_of_spin_moments_μB": {"Pu": 4.83}}}, "ground_state": {"method": "r²SCAN+rVV10", "program": "dft", "energy_above_hull_meV_per_atom": 0}, "notes_on_the_results": {"notes": ["By their coarse meshes of k-points, the list's energies can be several meV off.", "Spins are opposed in 1/3 of the Pu–Pu pairs at 4.22 Å.", "This is the lowest state found from 13 collinear starts. The list's distances and energies, per Pu, are from rougher runs with fewer k-points, on the structure relaxed from parallel spins. With the two compared states relaxed and with the full k-points, this state lies 12.5 meV per Pu below parallel spins. The list leaves out further states, from +3.4 up.", "In its magnetic order, a distortion shifts atoms by up to 0.01 Å, which is averaged out in the structure that is given.", "The ground state's band edges weren't searched for again with spin–orbit coupling, so its gap with that may be too wide."]}}